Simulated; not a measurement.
{"formula": "Ir4InSb12", "space_group": "Im-3", "property": "Bader charges", "method": {"name": "r²SCAN, with Bader's analysis of the density", "program": "our DFT code", "known_error": "In our tests on over 100 crystals, our DFT code's and VASP's mean charges of an element differed by 0.01 e in the median, and by about 0.3 e at most, in perchlorates, where our DFT code's match a calculation with all the electrons."}, "notes": ["A Bader charge is not an oxidation state: in a salt it's usually smaller, and in an alloy it also counts how the atoms share the space.", "Our own script averages the atoms' charges, and gives any maximum of the density on a bond between two like atoms of a non-metal or metalloid to those atoms.", "Electrons between the atoms, as in an electride, count as an atom's unless the density has a maximum there.", "The values leave out spin–orbit coupling."], "values": {"mean_charges_e": {"Ir": -0.84, "In": 0.43, "Sb": 0.25}, "mean_basin_volumes_Å3": {"Ir": 22.1, "In": 25.0, "Sb": 24.9}}, "structure": {"cell": {"a": 9.38}, "sites": [["Ir", "8c", 0.25, 0.25, 0.25], ["In", "2a", 0, 0, 0], ["Sb", "24g", 0, 0.1534, 0.3388]], "relaxed_in": "r²SCAN", "starting_structure": "a calculated one from the Alexandria database"}, "ground_state": {"method": "r²SCAN", "program": "our DFT code", "energy_above_hull_meV_per_atom": 55, "magnetic_order": "none"}, "run_times": {"this_property": ["Our DFT code, r²SCAN single point with Bader charges (17 atoms, 6×6×6 k-mesh): 75 s on 4 vCPUs (Intel Xeon)."]}}